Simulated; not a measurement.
{"formula": "Li4MnCl6F", "space_group": "I-4m2", "property": "magnetocrystalline anisotropy and orbital moments", "method": {"name": "r²SCAN with spin–orbit coupling, in the projected form, by second variation", "program": "dft", "known_error": "Our tests hardly cover such a crystal, and so don't give its error. r²SCAN has no unique form for spins that can tilt. On 60 random magnets with small cells, in the DFT code but with older PAW data and coarser k-meshes, the spin–orbit part in its multicollinear form, which we trust less, differed from the projected form's by a median of 21%, and had the other sign for 6. In the projected form, second variation came within 10% of self-consistent runs for 56 of the 58 of those that had both."}, "notes": ["None of the insulators with first-row d³ or high-spin d⁵ ions that we set against measurement had a measured anisotropy over 0.3 meV per magnetic atom. Where the calculated one was larger, PBE and r²SCAN have differed by as much as a factor of two or three.", "An element's sites are numbered as they come in the structure.", "The remaining notes are on the crystal's structure and ground state.", "In our tests on five chlorides and bromides, the gap in r²SCAN with a U was up to 1.5 eV too narrow. We have tested no fluoride, whose gap may be several eV too narrow.", "r²SCAN+U can choose the wrong magnetic order, or give one to a crystal that really has none.", "With a U, an order of the d orbitals can distort a crystal far more than it really does."], "caution": "Some of these results are doubtful; see the notes after them.", "values": {"anisotropy_constant_MJ_per_m3": 0.23, "anisotropy_energy_meV_per_magnetic_atom": 0.37, "easy_axis": "c", "direction_is_clear_of_the_known_error": null, "spin_magnetisation_T": 0.18, "orbital_moments_μB": {"spins along c": {"Mn": -0.008}, "spins along a": {"Mn": 0.004}}}, "structure": {"cell": {"a": 6.979, "c": 10.641}, "sites": [["Li", "8i", 0.2832, 0, 0.6473], ["Mn", "2a", 0, 0, 0], ["Cl", "4e", 0, 0, 0.242], ["Cl", "8g", 0.236, 0.236, 0], ["F", "2c", 0, 0.5, 0.25]], "relaxed_in": "r²SCAN+U (U = 1.7 eV on Mn)", "starting_structure": "a calculated one, made by putting other elements into a structure from the Materials Project or the Crystallography Open Database and relaxing it with the learned potential PET-OMat"}, "ground_state": {"method": "r²SCAN+U", "program": "dft", "energy_above_hull_meV_per_atom": 53, "magnetic_order": "ferromagnetic"}, "notes_on_the_results": {"notes": ["These values may be far off, even in sign, since it is an insulator whose Mn has 4 of one spin's d orbitals, and none of the other's, over 80% full.", "Spin–orbit coupling is added to the collinear state by second variation. In r²SCAN the spin moments within atomic spheres are Mn 3.68, Cl1 0.04 μB. This calculation leaves out the U, so its moments and gap differ from the ground state's. Without spin–orbit coupling, and on a rough k-mesh, the gap is about 0.4 eV.", "The easy axis comes out as c. Spins at right angles to it, along a, cost 0.375 meV per magnetic atom more, so K = 0.232 MJ/m³.", "In meV per magnetic atom, the energy along a less that along c is made of +0.368 from spin–orbit coupling in second variation and +0.007 from the dipolar fields between the atoms (without a sample's shape). Half the change in each element's spin–orbit energy is Li +0.000, Mn +0.460, Cl −0.089, F +0.000. That splits what two elements cause together equally between them, and would add up to the first part if second order were exact.", "Orbital moments are means over a site's atoms, projected on orthogonalised (Löwdin) atomic orbitals, in second variation, and positive where parallel to the atom's spin.", "The anisotropy field 2|K|/M would be 3.24 T and the hardness 3.00, but no field, magnetic hardness or energy product is given as a value where μ₀M is under 0.2 T.", "The dipolar part is summed over the spin density of the run without spin–orbit coupling. It leaves out each atom's field on itself, taking an atom to be all the points that lie nearest to it. With touching spheres as the atoms, it would be +0.011 meV per magnetic atom, in place of +0.007.", "In its projected form, r²SCAN sees the spin density only along the direction that is being tested, so a tilt of the spins away from that direction has no exchange field.", "The finest k-mesh has 600 points, with a smearing of 0.05 eV. The directions are compared by their free energies at that smearing. The PAW data and the cutoff, of 627 eV, are the defaults of the DFT code.", "The anisotropy is for 0 K, and includes the dipolar energy. We haven't tested the orbital moments against measurements. The anisotropy belongs to the distorted crystal, and can be quite different in space group F-43m, with which the relaxation began.", "The remaining notes are on the crystal's structure and ground state.", "The crystal's relaxation began in space group F-43m with 12 atoms in the primitive cell, and didn't keep that symmetry.", "The gap depends on the magnetic order: on the k-points of the final runs in r²SCAN+U, an order with opposed spins at +5.6 meV per Mn has a gap about 0.4 eV wider than the given order's."]}, "run_times": {"this_property": ["r²SCAN single point (12 atoms, 75 k-points, spin-polarised): 44 s on 4 vCPUs (Intel Xeon).", "NumPy and SciPy, dipolar sum over the spin density: 23 s on 4 vCPUs (Intel Xeon).", "r²SCAN single point with force-theorem magnetic anisotropy, continued from the converged state (12 atoms, 75 k-points, 600-point k-mesh for the non-self-consistent bands, spin-polarised): 3.9 min on 4 vCPUs (Intel Xeon).", "Together these used 20 vCPU-minutes."]}}